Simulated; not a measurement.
{"formula": "Cu2HgSnSe3S", "space_group": "Cm", "property": "lattice thermal conductivity", "of": {"temperature_K": 300}, "method": {"name": "the phonons' Boltzmann equation with three-phonon, four-phonon and isotope scattering but none by electrons, and wave-like tunnelling between branches, on forces from r²SCAN", "program": "The DFT code, phono3py 4.13 and FourPhonon 1.3, with our own scripts for the force constants", "known_error": "In our test of r²SCAN near 300 K on 7 crystals with such strongly damped phonons, it was typically a factor of 1.4 from the measured value, and mostly too low. None of those was a metal or a magnet, or held hydrogen."}, "notes": ["Se and S are ordered here on sites with like surroundings, over which a real sample may mix them at random. The conductivity is the ordered model's. Scattering by disorder is left out, so the disordered alloy's may be several times lower, above all where it mixes unlike masses.", "The conductivity is a mean over directions, for the perfect lattice as it is at 0 K, whether or not that survives to this temperature.", "The force constants were fitted to the forces in 178 randomly displaced supercells, without the long-range forces of Born charges, which need a gap.", "In r²SCAN the crystal has no gap, or one of under 0.1 eV. Heat that electrons carry, which is most of a good metal's, is left out, and so is their scattering of phonons. In our test, InAs, InSb and black phosphorus, whose calculated gaps are under 0.1 eV, came within 13% of their measured conductivities. Cu, TiC and θ-TaN came within 15% of the lattice's part in published calculations that have that scattering, but W was 4 times as high. Al was about 2 to 3.5 times as high as published even without it. TiN, HfN, TaC and NbC, which were checked for their high values, were 4 to 9 times as high as published lattice parts.", "The strongest bonds set the cubic forces' share, which says little of a loosely held atom.", "The carriers' medians are weighted by the heat that each mode carries, and that of the free path needn't be the product of the other two. These medians follow whichever modes still carry the heat, so more scattering can raise them.", "Branches are counted from the lowest at each wavevector.", "The phonons' mesh has 1,458 wavevectors, and a listed mode's share of the heat is that of all its equivalent wavevectors together. The modes nearest Γ also stand for the longer waves that the mesh misses, so their shares, and those of the lowest frequencies, depend on the mesh. The four-phonon rates are sampled at random, so the lifetime and share of a mode that is scattered mostly that way can be far off.", "Tunnelling between branches is in the conductivity, and is left out of the shares of the heat and of the medians.", "The grains' walls are taken to scatter every phonon. The values by axis within one grain have the bulk crystal's tunnelling.", "An element's sites are numbered in the order in which the structure lists them.", "The heat capacity and the diffusivity too are the vibrations' alone.", "The supercells' electrons are smeared by 0.2 eV, which weakens any anomaly that comes from the Fermi surface.", "Wavevectors q are in the reciprocal axes of the conventional cell.", "The values leave out spin–orbit coupling.", "The remaining notes are on the crystal's structure and ground state.", "r²SCAN puts Cu's and Ag's filled d levels too high, so such a compound's gap is typically 0.6 to 1.1 eV too narrow, and can close."], "caution": "Some of these results are doubtful; see the notes after them.", "structure": {"cell": {"a": 8.185, "b": 8.199, "c": 6.979, "beta": 125.59}, "sites": [["Cu", "4b", 0, 0.2354, 0], ["Hg", "2a", 0.4898, 0, 0.4815], ["Sn", "2a", 0.9987, 0, 0.4839], ["Se", "2a", 0.611, 0, 0.1987], ["Se", "4b", 0.1371, 0.2431, 0.7715], ["S", "2a", 0.0982, 0, 0.2107]], "relaxed_in": "r²SCAN", "starting_structure": "a calculated one from the Open Quantum Materials Database"}, "values": {"conductivity_W_per_m_K": 1.6, "conductivity_by_axis_W_per_m_K": {"a": 1.7, "b": 1.6, "c": 1.4}, "principal_conductivities_W_per_m_K": [1.4, 1.6, 1.7], "isotopically_pure_conductivity_W_per_m_K": 1.6, "conductivity_in_100_nm_grains_W_per_m_K": 0.93, "conductivity_by_axis_within_one_100_nm_grain_W_per_m_K": {"a": 1.0, "b": 0.99, "c": 0.85}, "frequency_below_which_heat_is_carried_in_100_nm_grains_cm-1": {"50%": 30, "90%": 89}, "percent_of_heat_by_the_lowest_three_branches_in_100_nm_grains": 58, "lattice_thermal_diffusivity_mm2_per_s": 0.95, "isochoric_heat_capacity_MJ_per_m3_K": 1.66, "heat_carriers": {"median_free_path_nm": 75, "median_speed_km_per_s": 1.7, "median_lifetime_ps": 33, "percent_of_heat_capacity_that_carries_half_the_heat": 0.32}, "frequency_below_which_heat_is_carried_cm-1": {"50%": 21, "90%": 76}, "percent_of_heat_by_frequency_cm-1": {"0 to 10": 16, "10 to 20": 31, "20 to 30": 23, "30 to 40": 5, "40 to 50": 3, "50 to 60": 5, "60 to 70": 4, "70 to 80": 4, "80 to 90": 4, "over 90": 5}, "percent_of_heat_by_branch": {"1": 35, "2": 31, "3": 10, "4": 3, "5": 3, "6": 3, "7 to 24": 16}, "modes_that_carry_the_most_heat": [{"branch": 1, "at": "q = (1/9, 1/9, 0)", "equivalent_wavevectors": 4, "frequency_cm-1": 12, "speed_km_per_s": 2.0, "lifetime_ps": 160, "percent_of_heat": 3.8}, {"branch": 1, "at": "q = (1/9, 1/9, −1/9)", "equivalent_wavevectors": 4, "frequency_cm-1": 12, "speed_km_per_s": 2.0, "lifetime_ps": 150, "percent_of_heat": 3.6}, {"branch": 2, "at": "q = (1/9, 0, 0)", "equivalent_wavevectors": 2, "frequency_cm-1": 9, "speed_km_per_s": 1.7, "lifetime_ps": 320, "percent_of_heat": 3.6}, {"branch": 2, "at": "q = (0, 1/9, 0)", "equivalent_wavevectors": 2, "frequency_cm-1": 10, "speed_km_per_s": 2.1, "lifetime_ps": 230, "percent_of_heat": 3.3}, {"branch": 2, "at": "q = (1/9, 0, −1/9)", "equivalent_wavevectors": 2, "frequency_cm-1": 9, "speed_km_per_s": 1.7, "lifetime_ps": 260, "percent_of_heat": 2.9}, {"branch": 1, "at": "q = (1/9, 0, 0)", "equivalent_wavevectors": 2, "frequency_cm-1": 9, "speed_km_per_s": 1.8, "lifetime_ps": 200, "percent_of_heat": 2.5}, {"branch": 2, "at": "q = (1/9, 1/9, 0)", "equivalent_wavevectors": 4, "frequency_cm-1": 15, "speed_km_per_s": 2.0, "lifetime_ps": 87, "percent_of_heat": 2.1}, {"branch": 3, "at": "q = (0, 0, 1/9)", "equivalent_wavevectors": 2, "frequency_cm-1": 23, "speed_km_per_s": 3.3, "lifetime_ps": 45, "percent_of_heat": 1.9}], "heat_capacity_weighted_anharmonic_linewidth_percent_of_frequency": 4.8, "cubic_forces_at_classical_thermal_displacements_percent_of_harmonic": 25, "four_phonon_percent_of_heat_carrying_phonons_scattering": 28, "tunnelling_percent_of_conductivity": 5}, "ground_state": {"method": "r²SCAN", "program": "dft", "energy_above_hull_meV_per_atom": 11, "magnetic_order": "none"}, "notes_on_the_results": {"notes": ["The direction of the lowest principal value lies 12° from the normal to a and b.", "The conductivity would be 46% higher without four-phonon scattering, and 1% lower in the relaxation-time approximation.", "Our own correction for the longest sound waves, which phono3py's mesh samples poorly, gives 16% of the conductivity.", "Tunnelling isn't calculated again for the mean values without four-phonon scattering, with one isotope of each element and in grains, but is held at 0.09 W/(m K).", "By the fitted force constants, the lowest optical mode at Γ is 37 cm⁻¹, moving the atoms mostly along a, with 51% of its kinetic energy on Hg, 25% on Cu and 24% on Se (21% on Se2); and the lowest mode of the waves that double the cell, at q = (0, 0, 1/2), is 28 cm⁻¹, moving the atoms mostly along a, with 69% of its kinetic energy on Hg and 14% on Se. Under 40 cm⁻¹ the fit can be off by tens of cm⁻¹, and can hide a weak instability.", "At 300 K its phonons are strongly damped. Heat then also shifts their frequencies, which is left out, and can change the value by a third or more.", "A separate calculation of its harmonic spectrum, by frozen waves, found no imaginary mode at its own wavevectors."]}, "run_times": {"this_property": ["Drawing of randomly displaced supercells: 1 s on 4 vCPUs (Intel Xeon).", "r²SCAN single point, 182 runs: from 19 s (24 atoms, 32 k-points) to 87 s (40 atoms, 60 k-points) on 16 vCPUs, summing to 1.7 h.", "phono3py and FourPhonon, phonon Boltzmann transport with three-phonon scattering and randomly sampled four-phonon processes, after a fit of force constants to given forces (8 atoms, 1,458 three-phonon q-points): 5.4 min on 16 vCPUs (AMD EPYC).", "Together these used 29 vCPU-hours."]}}